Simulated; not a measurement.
{"material": "amorphous In₈₀Ga₂₀ oxide", "family": "amorphous oxide semiconductors", "design": {"base": "In", "second": "Ga", "second_percent": 20, "third": null, "third_percent": 0, "fourth": null, "fourth_percent": 0}, "nominal_atomic_percent": {"Ga": 8.0, "In": 32.0, "O": 60.0}, "method": "One cell of this glass, which learned potentials quenched from the melt and DFT then relaxed. One cell's values scatter about the glass's. Springs kept the hot anions from pairing. So fast a quench leaves more disorder than a real glass has, and the composition may really crystallise or unmix. VASP then calculated the cells in r²SCAN+rVV10 at one k-point, without spin. A cell counts as relaxed if no force is over 0.15 eV/Å. A learned potential proposes how the ions follow a strain or a field, and directions in which it slides are pinned. That can leave one cell's modulus a fifth too high. The moduli are Voigt's averages, an upper bound. Neighbours are counted within 1.32 times the cation's usual distance to its three nearest anions, and their means are over the cations. The mean bond length averages each kind of bond's median. The formation energy is from the elements' crystals and molecules, whose runs had their own cutoff and k-meshes, with no correction. The electrons' responses are plain r²SCAN's. ε∞ is from our DFT code, by perturbation theory on a 3×3×3 mesh, with the cells as VASP had relaxed them. The ions' part of κ is VASP's, with Born charges from a finite field at one k-point. The spectrum is VASP's, of independent electrons on a 3×3×3 mesh, with the empty bands raised by HSE06's shift. Tauc's line is fitted where α is 30,000 to 200,000 per cm, and no gap is given where it ends well below the cells' lowest transitions. The index is at 633 nm, from our DFT code's ε∞, with that spectrum's dispersion.", "check_against_measurements": {"summary": "Against measurements on dense films and bulk glasses of oxides and oxynitrides, this method's mean error, and its root-mean-square error in a change, were: density 1% low and 5% (45 cases); Young's modulus 18% low and 21% (29 cases); index 1% high and 3% (34 cases); dielectric constant κ 3% low and 37% (76 cases); Tauc gap 13% low and 23% (31 cases, and 1 with no value). Over amorphous materials of all sorts, they were 1% high and 2% for 50 bond lengths, and 1% high and 13% for 53 coordination numbers. No formation energy or thermal conductivity was compared. Those cases had ε∞ from VASP's finite field at one k-point, so the index and κ with our DFT code's ε∞ haven't been compared with measurements.", "properties": {"density": {"bar": "met", "least_change_taken_as_resolved": "12%"}, "Young's modulus": {"bar": "missed, with an error in a change of 21% (23% among films), against a bar of 11% and 64% for predicting no change", "least_change_taken_as_resolved": "26%"}, "refractive index": {"bar": "missed, with an error in a change of 4.1% among films, against a bar of 3.5% and 19% for predicting no change", "least_change_taken_as_resolved": "7%"}, "dielectric constant κ": {"bar": "missed, with an error in a change of 37% (45% among films), against a bar of 15% and 90% for predicting no change", "least_change_taken_as_resolved": "57%"}, "mean bond length": {"bar": "missed, with an error in a change of 2.7% among films, against a bar of 2% and 22% for predicting no change", "least_change_taken_as_resolved": "4%"}, "mean coordination number": {"bar": "missed, with an error in a change of 13% (15% among films), against a bar of 10% and 69% for predicting no change", "least_change_taken_as_resolved": "17%"}}}, "atoms_in_the_cell": {"Ga": 8, "In": 32, "O": 60}, "density_g_per_cm3": 6.768, "youngs_modulus_gpa": 109.516, "mean_coordination": 5.45, "mean_bond_length_angstrom": 2.115, "formation_energy_ev_per_atom": -1.836, "static_dielectric_constant": 17.591, "refractive_index": 2.189, "bulk_modulus_gpa": 106.476, "shear_modulus_gpa": 41.216, "electronic_dielectric_constant": 4.486, "hse06_gap_between_levels_at_gamma_ev": 2.216, "failures": [], "structure_from_the_learned_potential": {"cubic_cell_side_angstrom": 10.874, "positions_angstrom": {"Ga": [[6.228, 9.828, 5.913], [1.959, 5.729, 0.02], [0.698, 8.746, 5.009], [3.768, 7.388, 5.861], [10.016, 6.332, 8.409], [10.111, 5.345, 1.5], [7.249, 6.233, 0.333], [4.642, 5.068, 1.921]], "In": [[0.424, 8.407, 0.442], [0.75, 0.138, 2.745], [6.834, 2.277, 5.789], [1.764, 7.801, 8.359], [9.307, 6.01, 5.035], [8.828, 8.371, 2.813], [3.44, 9.934, 3.916], [7.063, 9.129, 10.804], [6.311, 0.318, 2.779], [5.04, 1.496, 10.775], [2.24, 2.953, 1.458], [9.23, 0.7, 0.602], [5.891, 7.791, 3.295], [6.959, 7.055, 7.799], [1.933, 6.284, 3.485], [4.193, 2.232, 7.627], [3.565, 2.483, 4.345], [7.563, 3.488, 2.352], [9.97, 9.558, 8.1], [10.676, 3.311, 9.692], [7.472, 0.412, 8.309], [4.522, 9.583, 8.76], [9.001, 0.322, 4.627], [10.76, 3.15, 3.715], [1.802, 0.398, 10.151], [1.014, 0.994, 6.594], [3.566, 8.48, 0.989], [9.558, 3.41, 6.774], [5.984, 5.075, 5.153], [1.806, 4.462, 6.765], [7.491, 3.699, 9.409], [4.478, 5.022, 9.461]], "O": [[6.092, 10.842, 9.848], [8.857, 2.274, 10.2], [0.007, 7.136, 4.203], [5.44, 6.598, 6.304], [3.259, 1.179, 0.764], [2.22, 9.163, 10.162], [7.74, 7.215, 4.22], [5.519, 2.839, 9.314], [0.834, 5.978, 7.802], [7.878, 2.378, 7.61], [3.543, 0.595, 8.791], [1.863, 7.087, 1.299], [7.12, 7.616, 1.568], [1.662, 2.004, 3.279], [7.918, 4.343, 5.632], [0.474, 8.703, 6.817], [7.73, 7.338, 9.802], [3.244, 4.47, 0.413], [7.534, 1.859, 3.924], [8.908, 6.924, 7.023], [5.042, 9.497, 2.302], [5.06, 8.423, 10.409], [0.107, 10.426, 0.723], [0.48, 2.922, 7.761], [8.344, 4.748, 0.614], [0.22, 5.136, 10.719], [4.631, 0.774, 4.034], [10.845, 4.481, 5.433], [2.935, 5.667, 5.353], [0.903, 4.673, 2.42], [6.368, 9.085, 7.621], [2.468, 8.094, 4.588], [4.154, 6.776, 2.565], [7.236, 10.026, 4.361], [0.838, 2.133, 0.108], [5.844, 0.651, 6.754], [9.887, 7.211, 1.438], [8.687, 10.54, 6.717], [10.197, 9.66, 3.809], [2.229, 9.641, 2.244], [6.352, 5.234, 8.557], [2.972, 6.534, 9.612], [1.526, 10.574, 4.916], [3.443, 8.434, 7.363], [3.617, 3.856, 2.865], [4.934, 8.794, 5.003], [0.55, 0.185, 8.429], [10.24, 1.806, 5.42], [5.055, 3.292, 5.784], [9.293, 4.62, 8.612], [8.695, 10.217, 9.688], [6.15, 4.844, 3.112], [10.628, 7.874, 9.354], [9.255, 4.531, 3.045], [2.57, 2.31, 6.147], [9.882, 1.429, 2.6], [6.482, 1.939, 1.395], [5.68, 5.256, 0.383], [7.969, 10.172, 1.623], [3.23, 3.966, 8.212]]}}, "structure_relaxed_by_dft": {"cubic_cell_side_angstrom": 10.84, "positions_angstrom": {"Ga": [[6.263, 9.796, 5.922], [1.957, 5.708, 0.001], [0.708, 8.712, 4.973], [3.763, 7.374, 5.837], [9.968, 6.313, 8.423], [10.083, 5.329, 1.498], [7.257, 6.207, 0.345], [4.647, 5.05, 1.909]], "In": [[0.451, 8.391, 0.457], [0.753, 0.148, 2.729], [6.807, 2.275, 5.776], [1.745, 7.784, 8.321], [9.292, 5.989, 5.038], [8.809, 8.339, 2.812], [3.437, 9.921, 3.897], [7.037, 9.092, 10.773], [6.296, 0.326, 2.76], [5.012, 1.517, 10.759], [2.214, 2.962, 1.455], [9.198, 0.692, 0.594], [5.882, 7.801, 3.309], [6.934, 7.04, 7.787], [1.954, 6.23, 3.476], [4.177, 2.213, 7.588], [3.55, 2.507, 4.334], [7.579, 3.456, 2.347], [9.88, 9.497, 8.05], [10.623, 3.297, 9.664], [7.415, 0.44, 8.323], [4.473, 9.546, 8.757], [8.97, 0.314, 4.606], [10.729, 3.139, 3.716], [1.776, 0.404, 10.115], [1.025, 0.961, 6.599], [3.576, 8.435, 0.988], [9.533, 3.381, 6.753], [5.981, 5.074, 5.123], [1.798, 4.436, 6.755], [7.455, 3.69, 9.38], [4.471, 5.013, 9.416]], "O": [[6.028, 10.803, 9.845], [8.805, 2.249, 10.158], [0.019, 7.095, 4.177], [5.447, 6.605, 6.266], [3.226, 1.194, 0.763], [2.252, 9.144, 10.119], [7.718, 7.171, 4.218], [5.504, 2.815, 9.265], [0.819, 5.962, 7.769], [7.851, 2.369, 7.59], [3.475, 0.588, 8.727], [1.876, 7.05, 1.303], [7.103, 7.587, 1.577], [1.659, 2.002, 3.272], [7.902, 4.33, 5.624], [0.473, 8.712, 6.783], [7.758, 7.294, 9.77], [3.255, 4.446, 0.396], [7.507, 1.844, 3.917], [8.892, 6.952, 7.014], [5.034, 9.483, 2.272], [5.064, 8.342, 10.367], [0.11, 10.4, 0.715], [0.482, 2.893, 7.751], [8.352, 4.708, 0.616], [0.21, 5.136, 10.65], [4.618, 0.806, 3.989], [10.833, 4.46, 5.42], [2.936, 5.639, 5.352], [0.893, 4.646, 2.384], [6.332, 9.055, 7.642], [2.474, 8.061, 4.55], [4.17, 6.762, 2.559], [7.22, 9.96, 4.314], [0.805, 2.128, 0.128], [5.799, 0.657, 6.741], [9.864, 7.197, 1.429], [8.565, 10.479, 6.674], [10.178, 9.631, 3.786], [2.222, 9.606, 2.22], [6.328, 5.209, 8.495], [2.972, 6.525, 9.56], [1.541, 10.546, 4.894], [3.422, 8.418, 7.334], [3.543, 3.926, 2.891], [4.926, 8.804, 5.002], [0.49, 0.166, 8.422], [10.214, 1.776, 5.416], [5.034, 3.3, 5.764], [9.243, 4.597, 8.578], [8.641, 10.174, 9.657], [6.142, 4.782, 3.094], [10.607, 7.867, 9.338], [9.228, 4.536, 3.069], [2.552, 2.301, 6.125], [9.835, 1.445, 2.59], [6.468, 1.943, 1.382], [5.693, 5.212, 0.365], [7.95, 10.144, 1.62], [3.218, 3.946, 8.193]]}}, "run_times": ["melt and quench on the learned potential PET-MAD-S 1.6, 6 runs (100 atoms): 2,100 to 5,028 s each on 16 vCPUs (AMD EPYC, Intel Xeon).", "r²SCAN response to a field in our DFT code, 4 runs (100 atoms): 27 to 30 s each on one H100."]}